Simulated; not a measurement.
{"formula": "Mg3Ni2Sn2", "space_group": "R-3m", "property": "relaxed structure and formation energy", "method": {"name": "r²SCAN", "program": "dft", "known_error": "On alloys and other crystals with few anions or none in our tests, it missed measured formation enthalpies by 0.05 eV per atom and volumes by 1.5% on average. Its competing phases and elements may have used any of our builds. Put on one zero, their energies agreed within 0.13 meV per atom in nine of ten, but about one magnetic run in fifty ended in another state."}, "notes": ["A learned potential took the relaxation's first steps, and DFT finished it. No distortion of lower symmetry was looked for, except any that an order of spins or orbitals brings, so the crystal may be unstable against one.", "The values with spin–orbit coupling rest on a further run, with no atom moved. All the others leave it out.", "The hull is built from a list of measured and predicted phases of these elements, in the same method. Most of those were relaxed by a learned potential and then loosely by DFT, which in a few left the potential's cell as it was.", "In our tests the cohesive energies of 22 transition metals missed by 0.4 eV per atom on average, and a compound carries its elements' errors in proportion.", "The states at the Fermi level are averaged over about 0.1 eV.", "A label such as Mg1 counts that element's sites, in the structure's order.", "The formation energy is relative to hcp Mg, ferromagnetic fcc Ni and grey Sn.", "Our list of phases has no other structure of this formula, so none was compared.", "r²SCAN puts grey tin, the reference for Sn, about 0.1 eV per atom too far below white tin, the metal (against the real difference in Mehl et al., arXiv:2010.07168). So a metal's formation energy can be about 0.1 eV too high for each Sn atom, as our fit to measured intermetallics also finds, with a wide scatter. That changes its energy above the hull only where elemental Sn is a competing phase."], "structure": {"cell": {"a": 4.462, "c": 21.577}, "sites": [["Mg", "3a", 0, 0, 0], ["Mg", "6c", 0, 0, 0.1351], ["Ni", "6c", 0, 0, 0.2609], ["Sn", "6c", 0, 0, 0.4001]], "relaxed_in": "r²SCAN", "before_relaxation": {"source": "a calculated one from the Alexandria database", "space_group": "R-3m", "cell": {"a": 4.502, "c": 21.789}, "sites": [["Mg", "3a", 0, 0, 0], ["Mg", "6c", 0, 0, 0.1357], ["Ni", "6c", 0, 0, 0.2606], ["Sn", "6c", 0, 0, 0.4004]]}}, "values": {"formation_energy_eV_per_atom": -0.195, "energy_above_hull_meV_per_atom": 70, "cohesive_energy_eV_per_atom": 3.19, "band_gap_eV": 0.0, "states_at_fermi_level_per_eV_per_atom": 0.34, "unenhanced_sommerfeld_coefficient_mJ_per_K2_per_mol_of_atoms": 0.79, "density_g_per_cm3": 5.73, "volume_Å3_per_atom": 17.71, "magnetic_order": "none", "formation_energy_with_spin_orbit_eV_per_atom": -0.194, "band_gap_with_spin_orbit_eV": 0.0, "states_at_fermi_level_with_spin_orbit_per_eV_per_atom": 0.34, "dimensions_of_bonding": 3, "is_polar": false, "nearest_neighbours_Å": {"Ni–Sn": 2.58, "Mg–Ni": 2.71, "Mg–Mg": 2.91}, "neighbours": {"Mg1": "2 Mg at 2.92 Å, 6 Sn at 2.95 Å and 6 Ni at 3.01 Å", "Mg2": "4 Ni (1 at 2.71 and 3 at 2.91 Å), 4 Mg (3 at 2.91 and 1 at 2.92 Å) and 3 Sn at 2.97 Å", "Ni": "4 Sn (3 at 2.58 and 1 at 3.00 Å) and 7 Mg (1 at 2.71, 3 at 2.91 and 3 at 3.01 Å)", "Sn": "4 Ni (3 at 2.58 and 1 at 3.00 Å) and 6 Mg (3 at 2.95 and 3 at 2.97 Å)"}, "shortest_distances_of_other_pairs_Å": {"Sn–Sn": 3.87}, "lowest_mixture_of_other_formulas": [{"formula": "Mg2Ni3Sn2", "space_group": "R3m", "share_of_atoms": 0.571, "formation_energy_eV_per_atom": -0.277, "structure_is_from": "OQMD"}, {"formula": "Mg2Sn", "space_group": "Fm-3m", "share_of_atoms": 0.306, "formation_energy_eV_per_atom": -0.26, "structure_is_from": "the Materials Project"}, {"formula": "Mg3Ni2Sn", "space_group": "Fd-3m", "share_of_atoms": 0.122, "formation_energy_eV_per_atom": -0.219, "structure_is_by_analogy": true}], "energy_above_that_mixture_meV_per_atom": 70}, "notes_on_the_results": {"notes": ["The relaxed crystal is itself among the listed phases, one from Alexandria.", "No lower state came from starting with parallel or opposed spins."]}, "run_times": {"relaxation_and_ground_state": ["The learned potential PET-OMat, first guess at the structure, which DFT may not use (7 atoms): 14 s on 4 vCPUs (Intel Xeon).", "r²SCAN single point, 9 runs: from 6 s (7 atoms, 256 k-points, light settings) to 16 s (7 atoms, 864 k-points) on 4 vCPUs (AMD EPYC), summing to 1.7 min.", "r²SCAN single point, 2 runs (14 atoms, 128 k-points, spin-polarised, light settings): 10 to 12 s each on 16 vCPUs (AMD EPYC).", "r²SCAN relaxation (7 atoms, 338 k-points, 6 steps): 18 s on 4 vCPUs (AMD EPYC).", "r²SCAN relaxation (7 atoms, 864 k-points, 5 steps): 9 s on 16 vCPUs (AMD EPYC).", "r²SCAN single point with band energies (7 atoms, 392 k-points, bands at 180 k-points): 19 s on 4 vCPUs (AMD EPYC).", "r²SCAN single point with density of states (7 atoms, 196 k-points, 1,568-point k-mesh for the density of states): 13 s on 4 vCPUs (AMD EPYC).", "r²SCAN+SOC single point with density of states (7 atoms, 196 k-points, 1,568-point k-mesh for the density of states): 14 s on 16 vCPUs (AMD EPYC).", "Together these used 23 vCPU-minutes."]}}